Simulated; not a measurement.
{"formula": "Nb2VRu9", "space_group": "P4/mmm", "property": "orbital make-up of the electronic states", "method": {"name": "r²SCAN, with Löwdin's projections of the states", "program": "our DFT code", "known_error": "In our tests on 61 crystals, our DFT code and VASP agreed within 0.05 eV on a centre and 1 point on a share nine times in ten, but another choice of orbitals often changes a share by 10 to 60% of itself, and typically moves a centre by 0.1 eV, or by 0.3 for an early metal's d and 0.7 for a metal's p."}, "notes": ["Our DFT code projects the states on free atoms' orbitals, made orthogonal by Löwdin's method, and our own script averages over energy, so counts and shares are approximate.", "A shell's centre is the mean energy of the middle 80% of its filled states, over all its element's atoms, and its marks are the means around their 10% and 90% points. Its count includes its share of the bonds, so a formally empty shell has one too.", "Energies are from the Fermi level, and states are counted down to −12 eV, or −17 for Nb 4d and V 3d. A shell may have gaps between its marks, so its centre is a mean and needn't be a level. Weight in a distant band can pull a mark far out, and the centre too.", "Densities of states are of both spins, and are converged to about 5%, except beside narrow peaks and in dips. Those at the Fermi level are averaged over about 0.1 eV, so beside a steep edge they take in its tail.", "The rest of the states lies in shells that aren't named, such as most elements' outer s, or in no orbital, as between the atoms. Most metals' empty p shells aren't projected on, so their neighbours' counts and shares take in part of that weight."], "values": {"filled_shells": {"Nb 4d": {"electrons_per_atom": 4.1, "centre_eV": -2.86, "lower_mark_eV": -5.0, "upper_mark_eV": -0.6}, "V 3d": {"electrons_per_atom": 3.8, "centre_eV": -2.07, "lower_mark_eV": -4.7, "upper_mark_eV": -0.4}, "Ru 4d": {"electrons_per_atom": 7.2, "centre_eV": -2.74, "lower_mark_eV": -4.9, "upper_mark_eV": -0.6}}, "states_at_the_fermi_level_per_eV_per_atom": 1.05, "mean_states_per_eV_per_atom_in_ranges_from_the_fermi_level": {"−1.5 to 0 eV": 1.28, "−0.3 to 0 eV": 1.2, "0 to 0.3 eV": 1.0, "0 to 1.5 eV": 0.71}, "shares_at_the_fermi_level_percent": {"Ru 4d": 72, "Nb 4d": 9, "V 3d": 8, "the rest": 11}, "states_at_the_fermi_level_per_eV_per_atom_of_its_element": {"Nb 4d": 0.56, "V 3d": 1.03, "Ru 4d": 1.01}}, "structure": {"cell": {"a": 3.841, "c": 11.517}, "sites": [["Nb", "2g", 0, 0, 0.332], ["V", "1a", 0, 0, 0], ["Ru", "1c", 0.5, 0.5, 0], ["Ru", "2e", 0, 0.5, 0.5], ["Ru", "2h", 0.5, 0.5, 0.33], ["Ru", "4i", 0, 0.5, 0.158]], "relaxed_in": "r²SCAN", "starting_structure": "a calculated one from the Alexandria database"}, "ground_state": {"method": "r²SCAN", "program": "our DFT code", "energy_above_hull_meV_per_atom": 81, "magnetic_order": "none"}, "notes_on_the_results": {"notes": ["Within 1.5 eV of the Fermi level the density of states, per eV and atom and averaged over about 0.1 eV, is highest (1.78) at the lower end of that range. Within 1.5 eV of the Fermi level it is lowest (0.48) at +1.05 eV."]}, "run_times": {"this_property": ["Our DFT code, r²SCAN single point with density of states (12 atoms, 243 k-points, 1,734-point k-mesh for the density of states): 18 s on 16 vCPUs (Intel Xeon)."]}}